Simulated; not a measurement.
{"formula": "YRhIn2", "space_group": "Cmcm", "property": "optical response and colour of a metal", "method": {"name": "r²SCAN", "program": "dft", "known_error": "In our tests on 21 metals, its reflectance near 633 nm missed the measured one by 4 percentage points in the median, but by 19 to 28 in copper, TiN and AuAl₂, and in an earlier test by 38 in VN."}, "notes": ["The spectrum is that of independent particles, without local fields or spin–orbit coupling. The free electrons' damping isn't calculated, but taken as 0.1 eV. The transitions between bands are smeared by 0.1 eV, and their lifetimes, which would smooth peaks and dips, are left out.", "A reflectance is a flat surface's at normal incidence, and the colour is that of its mirror reflection in daylight. They and ε are means over polarisations. The film is free-standing and has that mean ε, and the sunlight is AM1.5G. The sphere is far smaller than the wavelength, and a value for a range is a mean over photon energy. The dip is the lowest clear local minimum from 390 to 750 nm, and its place is only rough.", "The lowest plasmon is taken as the first energy at which ε₁ rises through zero with an ε₂ under 2, or under 5 if that zero is sharp. The strongest peak of energy loss can lie far higher. Over 8 eV ε₁ often grazes zero, so the plasmon can be many eV wide, and another zero could have counted. Its energy hasn't been tested against measurement."], "values": {"unscreened_plasma_energy_of_free_electrons_eV": 4.42, "least_unscreened_plasma_energy_over_polarisations_eV": 4.27, "polarisation_of_plasmon_and_onset": "none, as they are those of the mean ε", "lowest_plasmon_eV": 12.69, "interband_onset_eV": null, "reflectance_percent": {"450 nm": 51, "550 nm": 46, "633 nm": 51, "650 nm": 53}, "permittivity_at_633_nm": {"ε1": -0.52, "ε2": 15}, "dip_in_reflectance": {"wavelength_nm": 530, "reflectance_percent": 46}, "interband_ε2": {"0.5 eV": 44, "0.75 eV": 40, "1 eV": 25, "1.25 eV": 22, "1.5 eV": 17, "2 eV": 15, "3 eV": 15, "5 eV": 8.0}, "plasmonic_quality_−ε1/ε2_at_633_nm": 0.03, "colour_CIELAB": {"L*": 74, "a*": 4, "b*": -3, "C*": 5}, "sunlight_absorbed_by_an_opaque_piece_percent": 43, "daylight_through_a_10_nm_film_percent": 29, "width_of_hyperbolic_range_eV": 0.0, "absorption_of_a_small_sphere_in_water_um2_per_um3": {"400 to 700 nm": 16, "700 to 1350 nm": 6.6}, "mean_interband_ε2_from_800_to_2500_nm": 29}, "structure": {"cell": {"a": 4.372, "b": 10.159, "c": 7.797}, "sites": [["Y", "4c", 0, 0.0682, 0.25], ["Rh", "4c", 0, 0.7849, 0.25], ["In", "8f", 0, 0.356, 0.0509]], "relaxed_in": "r²SCAN", "starting_structure": "a calculated one from the Alexandria database"}, "ground_state": {"method": "r²SCAN", "program": "dft", "energy_above_hull_meV_per_atom": 0, "magnetic_order": "none"}, "notes_on_the_results": {"notes": ["The free electrons' plasma energy is 4.42 eV (4.3 along a, 4.3 along b and 4.6 along c). The mean ε₁ first rises through zero at 2.01 eV, but with an ε₂ of 15 that is too damped to count as a plasmon. The lowest zero that is sharp, or has little loss, is the plasmon at 12.69 eV.", "The mean ε₂ of the transitions between bands is already over 1 at 0.3 eV, the lowest energy that is looked at, so no onset is given. A clear window, in which it stays under 1 just above the plasmon, is looked for only where the plasmon lies under 5 eV.", "At 633 nm, by axis, ε is −5.7 + 12i along a, 3.3 + 22i along b and 0.79 + 12i along c. Depending on the polarisation, it reflects 57% along a, 53% along b and 44% along c, a contrast of 13 points.", "The absorption of a small sphere of it in water has no strong, clear peak between 0.5 and 5 eV, but rises to 63 μm² per μm³ by 5 eV. The sphere's plasmon needs ε₁ near −3.5 and a small ε₂.", "From 3.37 eV to 5.08 eV, ε₁ is negative for one polarisation and positive for another, and that is the widest of several such stretches. But to count as hyperbolic it has to be larger in size than ε₂ in both, and no such range is 0.05 eV wide. Within that stretch it comes nearest at 4.58 eV, where ε is 1.9 + 8.5i along a, −2.3 + 10i along b and −0.17 + 8.0i along c."]}, "run_times": {"this_property": ["r²SCAN single point with independent-particle optics (8 atoms, 400 k-points, 70 empty bands, k·p interpolation between the k-points): 31 min on 4 vCPUs (AMD EPYC)."]}}